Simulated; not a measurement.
{"formula": "C23H27N3O3S", "space_group": "P1", "property": "Bader charges", "method": {"name": "r²SCAN+rVV10, with Bader's analysis of the density", "program": "our DFT code", "known_error": "In our tests on over 100 crystals, our DFT code's and VASP's mean charges of an element differed by 0.01 e in the median, and by about 0.3 e at most, in perchlorates, where our DFT code's match a calculation with all the electrons."}, "notes": ["Sites are numbered by element in the order of the structure's list, and are given only where an element's atoms differ by 0.05 e or more.", "A Bader charge is not an oxidation state: in a salt it's usually smaller, and in an alloy it also counts how the atoms share the space.", "Our own script averages the atoms' charges, and gives any maximum of the density on a bond between two like atoms of a non-metal or metalloid to those atoms."], "caution": "The crystal's structure or ground state is in some doubt; see the notes after the results.", "structure": {"cell": {"a": 7.015, "b": 8.934, "c": 9.863, "alpha": 96.57, "beta": 110.44, "gamma": 113.67}, "sites": [["C", "1a", 0, 0, 0], ["C", "1a", 0.0204, 0.1934, 0.8337], ["C", "1a", 0.0756, 0.0277, 0.3796], ["C", "1a", 0.0985, 0.7156, 0.3681], ["C", "1a", 0.1095, 0.5505, 0.3617], ["C", "1a", 0.146, 0.3443, 0.9472], ["C", "1a", 0.173, 0.5422, 0.786], ["C", "1a", 0.2173, 0.5116, 0.9285], ["C", "1a", 0.2503, 0.7052, 0.7735], ["C", "1a", 0.2791, 0.0208, 0.3944], ["C", "1a", 0.2874, 0.8673, 0.3883], ["C", "1a", 0.3395, 0.656, 0.0571], ["C", "1a", 0.3758, 0.8504, 0.904], ["C", "1a", 0.3981, 0.0459, 0.748], ["C", "1a", 0.4149, 0.8202, 0.0469], ["C", "1a", 0.6202, 0.1588, 0.0257], ["C", "1a", 0.7295, 0.5278, 0.9047], ["C", "1a", 0.7587, 0.7201, 0.7468], ["C", "1a", 0.8263, 0.8806, 0.7297], ["C", "1a", 0.887, 0.875, 0.362], ["C", "1a", 0.8979, 0.7231, 0.3563], ["C", "1a", 0.9262, 0.8372, 0.0108], ["C", "1a", 0.9513, 0.0281, 0.8565], ["H", "1a", 0.0765, 0.4352, 0.6833], ["H", "1a", 0.0991, 0.1045, 0.1042], ["H", "1a", 0.0647, 0.4809, 0.2469], ["H", "1a", 0.2084, 0.284, 0.4267], ["H", "1a", 0.217, 0.7226, 0.6623], ["H", "1a", 0.2016, 0.3412, 0.0642], ["H", "1a", 0.2832, 0.5729, 0.4338], ["H", "1a", 0.2252, 0.95, 0.6655], ["H", "1a", 0.4014, 0.1697, 0.7621], ["H", "1a", 0.3731, 0.6357, 0.1678], ["H", "1a", 0.449, 0.8691, 0.4034], ["H", "1a", 0.5216, 0.0499, 0.7028], ["H", "1a", 0.5013, 0.927, 0.1482], ["H", "1a", 0.5359, 0.2075, 0.0798], ["H", "1a", 0.5583, 0.4815, 0.902], ["H", "1a", 0.7367, 0.128, 0.1097], ["H", "1a", 0.6691, 0.6034, 0.6538], ["H", "1a", 0.7249, 0.2582, -0.0104], ["H", "1a", 0.7872, 0.8943, 0.6168], ["H", "1a", 0.7234, 0.443, 0.8131], ["H", "1a", 0.7312, 0.8796, 0.3531], ["H", "1a", 0.8513, 0.5363, 0.0139], ["H", "1a", 0.7493, 0.6073, 0.3432], ["H", "1a", 0.9624, 0.1938, 0.7163], ["H", "1a", 0.9282, 0.1784, 0.3998], ["H", "1a", 0.9593, 0.8095, 0.118], ["H", "1a", 0.9876, 0.4649, 0.3978], ["O", "1a", 0.4805, 0.2674, 0.2935], ["O", "1a", 0.5608, 0.3353, 0.5592], ["O", "1a", 0.7158, 0.1674, 0.4668], ["N", "1a", 0.057, 0.1742, 0.377], ["N", "1a", 0.4557, 0.0115, 0.893], ["N", "1a", 0.8076, 0.6994, 0.8864], ["S", "1a", 0.5289, 0.2131, 0.4301]], "relaxed_in": "r²SCAN+rVV10", "starting_structure": "a measured one from the Crystallography Open Database"}, "values": {"mean_charges_e": {"C": 0.09, "H": 0.1, "O": -1.42, "N": -1.3, "S": 3.41}, "charges_of_unlike_sites_e": {"C1": 0.02, "C2": -0.03, "C3": 0.49, "C4": -0.02, "C5": -0.02, "C6": -0.07, "C7": -0.04, "C8": -0.01, "C9": -0.04, "C10": -0.2, "C11": -0.04, "C12": -0.05, "C13": 0.5, "C14": 0.35, "C15": -0.04, "C16": 0.32, "C17": 0.29, "C18": 0.43, "C19": 0.0, "C20": -0.05, "C21": -0.06, "C22": 0.44, "C23": 0.0, "H1": 0.08, "H2": 0.13, "H3": 0.01, "H4": 0.44, "H5": 0.06, "H6": 0.06, "H7": 0.01, "H8": 0.05, "H9": 0.04, "H10": 0.04, "H11": 0.05, "H12": 0.04, "H13": 0.06, "H14": 0.08, "H15": 0.07, "H16": 0.06, "H17": 0.17, "H18": 0.02, "H19": 0.08, "H20": 0.12, "H21": 0.04, "H22": 0.05, "H23": 0.07, "H24": 0.08, "H25": 0.49, "H26": 0.13, "H27": 0.04, "N1": -1.28, "N2": -1.28, "N3": -1.35}, "mean_basin_volumes_Å3": {"C": 10.3, "H": 6.0, "O": 18.3, "N": 12.9, "S": 5.0}}, "ground_state": {"method": "r²SCAN+rVV10", "program": "our DFT code", "energy_above_hull_meV_per_atom": 168, "magnetic_order": "none"}, "notes_on_the_results": {"notes": ["The remaining notes are on the crystal's structure and ground state.", "The crystal's relaxation moved far from the starting structure.", "Its volume ends 7% smaller than in the measured structure from which it began. The calculation leaves out thermal and zero-point expansion.", "In our tests on crystals of molecules, so narrow a gap in r²SCAN+rVV10 was typically 25 to 40% narrower than HSE06's, which may itself be too narrow."]}, "run_times": {"this_property": ["Our DFT code, r²SCAN+rVV10 single point with Bader charges (57 atoms, 90 k-points): 46 s on 16 vCPUs (AMD EPYC)."]}}